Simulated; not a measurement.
{"formula": "Sc4ZnAl3", "space_group": "R-3m", "property": "optical response and colour of a metal", "method": {"name": "r²SCAN", "program": "dft", "known_error": "In our tests on 21 metals, its reflectance near 633 nm missed the measured one by 4 percentage points in the median, but by 19 to 28 in copper, TiN and AuAl₂, and in an earlier test by 38 in VN."}, "notes": ["The spectrum is that of independent particles, without local fields or spin–orbit coupling. The free electrons' damping isn't calculated, but taken as 0.1 eV. The transitions between bands are smeared by 0.1 eV, and their lifetimes, which would smooth peaks and dips, are left out.", "A reflectance is a flat surface's at normal incidence, and the colour is that of its mirror reflection in daylight. They and ε are means over polarisations. The film is free-standing and has that mean ε, and the sunlight is AM1.5G. The sphere is far smaller than the wavelength, and a value for a range is a mean over photon energy.", "The lowest plasmon is taken as the first energy at which ε₁ rises through zero with an ε₂ under 2, or under 5 if that zero is sharp. The strongest peak of energy loss can lie far higher. Over 8 eV ε₁ often grazes zero, so the plasmon can be many eV wide, and another zero could have counted. Its energy hasn't been tested against measurement."], "structure": {"cell": {"a": 4.757, "c": 23.313}, "sites": [["Sc", "6c", 0, 0, 0.1232], ["Sc", "6c", 0, 0, 0.3732], ["Zn", "3a", 0, 0, 0], ["Al", "3b", 0, 0, 0.5], ["Al", "6c", 0, 0, 0.2494]], "relaxed_in": "r²SCAN", "starting_structure": "a calculated one from the Alexandria database"}, "values": {"unscreened_plasma_energy_of_free_electrons_eV": 3.51, "least_unscreened_plasma_energy_over_polarisations_eV": 3.45, "polarisation_of_plasmon_and_onset": "none, as they are those of the mean ε", "lowest_plasmon_eV": 14.24, "interband_onset_eV": null, "reflectance_percent": {"450 nm": 53, "550 nm": 59, "633 nm": 60, "650 nm": 60}, "permittivity_at_633_nm": {"ε1": -0.7, "ε2": 29}, "interband_ε2": {"0.5 eV": 3.0, "0.75 eV": 8.3, "1 eV": 11, "1.25 eV": 17, "1.5 eV": 39, "2 eV": 28, "3 eV": 13, "5 eV": 5.8}, "plasmonic_quality_−ε1/ε2_at_633_nm": 0.02, "colour_CIELAB": {"L*": 81, "a*": -1, "b*": 5, "C*": 5}, "sunlight_absorbed_by_an_opaque_piece_percent": 45, "daylight_through_a_10_nm_film_percent": 19, "width_of_hyperbolic_range_eV": 0.0, "absorption_of_a_small_sphere_in_water_um2_per_um3": {"400 to 700 nm": 15, "700 to 1350 nm": 2.8}, "mean_interband_ε2_from_800_to_2500_nm": 16}, "ground_state": {"method": "r²SCAN", "program": "dft", "energy_above_hull_meV_per_atom": 1, "magnetic_order": "none"}, "notes_on_the_results": {"notes": ["The mean ε₁ first rises through zero at 0.65 eV, but with an ε₂ of 10 that is too damped to count as a plasmon. The lowest zero that is sharp, or has little loss, is the plasmon at 14.24 eV.", "Up to 8 eV, the mean ε₂ of the transitions between bands has local peaks of 38 at 1.6 eV and 12 at 6.2 eV. It is already over 1 at 0.3 eV, the lowest energy that is looked at, so no onset is given. A clear window, in which it stays under 1 just above the plasmon, is looked for only where the plasmon lies under 5 eV.", "Between 0.5 and 5 eV, a small sphere of it in water absorbs with its most prominent peak at 4.80 eV, where its cross-section for each volume is 76 μm² per μm³ and ε is −1.1 + 5.6i. The sphere's plasmon needs ε₁ near −3.5 and a small ε₂."]}, "run_times": {"this_property": ["r²SCAN single point with independent-particle optics (8 atoms, 500 k-points, 65 empty bands): 16 min on 4 vCPUs (AMD EPYC)."]}}